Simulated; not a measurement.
{"formula": "SnN2Se2", "space_group": "C2/m", "property": "surface energy and band edges", "of": {"face": "(0 0 1)", "terminations": ["Se, with Sn at 1.58 Å beneath it as cut", "N, with N at 0.73 Å beneath it as cut"]}, "method": {"name": "r²SCAN+rVV10 on a slab, with HSE06 for the band edges that are marked so", "program": "dft", "known_error": "In our tests on ten faces, ionisation energies were on average 0.4 eV off in HSE06 and 0.8 in r²SCAN, and up to 1.1 and 1.7 too low (MgO), and seven faces' affinities 0.3 and 0.4 eV off on average, and up to 0.9 and 1.2; the surface energy is untested."}, "notes": ["Layers, chains or molecules can stay where they began, with forces under the limit, so the outer atoms' moves are unsure.", "The cut breaks no bond between nearest neighbours.", "The slab's two sides differ, so its energy and stress are their means, and any pair of numbers is in the order of the terminations.", "The slab is bare and stoichiometric. A learned potential (PET-OMat) chose its cut, and r²SCAN+rVV10 relaxed it from the crystal's own positions, with its middle held. A reconstruction may have been missed.", "The values leave out spin–orbit coupling."], "caution": "The crystal's structure or ground state is in some doubt; see the notes after the results.", "structure": {"cell": {"a": 6.612, "b": 3.814, "c": 9.873, "beta": 97.88}, "sites": [["Sn", "2a", 0, 0, 0], ["N", "4i", 0.0544, 0, 0.463], ["Se", "4i", 0.3662, 0, 0.1611]], "relaxed_in": "r²SCAN+rVV10", "starting_structure": "a calculated one from the Alexandria database", "slab": {"atoms": 15, "thickness_A": 29.3, "surface_cell": {"a": 3.82, "b": 3.82, "gamma": 120.1}}}, "values": {"mean_surface_energy_J_per_m2": 0.075, "cleavage_energy_meV_per_A2": 9.3, "ionisation_energy_eV": [6.35, 6.3], "electron_affinity_eV": [5.29, 5.25], "ionisation_energy_hse06_eV": [6.54, 6.48], "electron_affinity_hse06_eV": [5.1, 5.04], "mean_tensile_surface_stress_averaged_over_directions_N_per_m": 0.0, "outer_atoms_move_out_from_slab_middle_A": [{"Se": 0.0}, {"N": 0.13}]}, "ground_state": {"method": "r²SCAN+rVV10", "program": "dft", "energy_above_hull_meV_per_atom": 16, "magnetic_order": "none"}, "notes_on_the_results": {"notes": ["The remaining notes are on the crystal's structure and ground state.", "At its size, the gap in r²SCAN+rVV10 is typically 20 to 40% too narrow, by our tests, and can be under half the real one."]}, "run_times": {"this_property": ["The learned potential PET-OMat, first guess at the structure, which DFT may not use (5 atoms): 9 s on 4 vCPUs (AMD EPYC).", "The learned potential PET-OMat, screening and relaxations of candidate slabs, 3 runs (at most 128 atoms): from 55 s (1 face) to 5.1 min (14 faces) on 16 vCPUs (AMD EPYC), summing to 7.4 min.", "r²SCAN+rVV10 single point, 8 runs: from 8 s (5 atoms, 108 k-points) to 37 s (25 atoms, 8 k-points, cell with vacuum) on 4 vCPUs (Intel Xeon), summing to 2.4 min.", "r²SCAN+rVV10 single point, 3 runs (18 k-points, cell with vacuum): from 16 s (25 atoms) to 28 s (35 atoms) on 16 vCPUs (Intel Xeon), summing to 62 s.", "r²SCAN+rVV10 relaxation in a fixed cell, 5 runs (cell with vacuum): from 10 s (15 atoms, 25 k-points, 2 steps) to 1.9 min (25 atoms, 10 k-points, 19 steps) on 16 vCPUs, summing to 3.2 min.", "r²SCAN+rVV10 single point with band energies, 2 runs (cell with vacuum): 18 s (15 atoms, 36 k-points, bands at 34 k-points) and 42 s (35 atoms, 18 k-points, bands at 21 k-points) on 16 vCPUs (Intel Xeon).", "r²SCAN+rVV10 single point with band energies, 2 runs (5 atoms, bands at 1 k-point): 7 s (72 k-points) and 9 s (144 k-points) on 4 vCPUs (Intel Xeon).", "HSE06 single point with band energies (5 atoms, 144 k-points, bands at 3 k-points): 8 s on 16 vCPUs (AMD EPYC).", "HSE06 single point, 2 runs (cell with vacuum): 19 s (10 atoms, 16 k-points) and 33 s (25 atoms, 8 k-points) on 16 vCPUs.", "Together these used 3.8 vCPU-hours.", "These runs were for 3 cuts of its faces together."]}}